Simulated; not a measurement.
{"property": "capture of carriers at a defect's level", "host": "Hf₀.₅Zr₀.₅O₂ in hafnia's polar orthorhombic form, with Hf and Zr in alternate (001) planes", "formula": "HfZrO4", "space_group": "Pc", "defect": "C on a site of O next to La on a site of Zr", "symbol": "C_O–La_Zr", "level": "(+3/+2)", "method": "Every value is calculated by DFT, and not measured, in our plane-wave PAW DFT code. Each is under its method's name: the screened hybrid HSE06; DD-r²SCAN, which is r²SCAN with a share of 1/ε∞ = 0.205 of unscreened exact exchange; the middle-range hybrid HISS; or plain r²SCAN, whose gap is too narrow. The cell has 144 sites, on r²SCAN's lattice, with one mean-value k-point and smooth cutoffs centred on 510 eV (HSE06 and HISS) and 540 eV (DD-r²SCAN and r²SCAN). Each charge's start came from a search of many sites, shapes and spins in r²SCAN and HSE06, on an earlier build. HSE06 relaxed those starts. To find two states that a downhill path joins, one charge's structure is then given the other charge and relaxed. Each method relaxed both states at those spins, and followed each along the line through the minima, with closed shells kept unpolarised. Lower electronic states were searched for at both minima's structures, and not at the other points. The points take a looser SCF tolerance than the default, which moved a test's energy by under 0.2 meV. Where the carrier leaves its orbital on the defect, the difference of the two curves is extended as a straight line. Levels have Kumagai and Oba's correction (Phys. Rev. B 89, 195205), and count from that method's own band edges. The ions beyond the cell are added, as a second vibration that a point charge displaces, to the relaxation energies, Huang–Rhys factors, light, barriers and cross-sections. Cross-sections follow Alkauskas, Yan and Van de Walle (Phys. Rev. B 90, 075202), on each method's anharmonic curves. All take HSE06's electron–phonon coupling with the bands within 26 meV of the edge, uncorrected for the cell's charge, and a point charge's Sommerfeld factor at HSE06's harmonic mean mass. That analysis is by our own code. There is no spin–orbit coupling, dispersion term, vibrational entropy or narrowing of the gap by vibrations.", "lab_check": {"result": "This kind missed most of the marks that were set before it was compared with measurements. Only its levels passed. The figures are HSE06's, mostly for Si, Ge and GaN, and no gate oxide or silicon nitride was checked.", "levels": "Passed in HSE06 and DD-r²SCAN, and missed in the other two. 55 of 57 were found, and missed by 0.13 eV on average (10% of the gap), and by up to 0.67. DD-r²SCAN's missed by 0.13, HISS's by 0.18 and r²SCAN's by 0.28. Differences within a host missed by 0.14 eV, which is 90% of their mean size, though those over 0.2 eV had the right sign in 93% of pairs. The only three in oxides (Ga₂O₃ and ZnO) were all about 0.4 eV too shallow (34 to 71% of their depth). HSE06's gaps of GaN and AlN are 8% too narrow, and the other hybrids' 5 to 16% too wide. Oxides' gaps may be further off.", "relaxation_energies": "Missed. 20 were too large by 0.17 eV on average (53% of the measured mean), as an offset and not a factor, and the other hybrids' were larger still. In GaN about 0.07 eV of that comes from how the measured ones are defined. Changes within a host were good to 28%, and those over 0.1 eV had the right sign in 96% of pairs. Ten phonon energies were 37% too low, largely as they leave out the ions beyond the cell.", "light": "Missed. All 16 energies were too low, by 0.45 eV on average (17%; DD-r²SCAN's missed by 12% and HISS's by 11%) and by up to 1.3 in ZnO, though changes over 0.2 eV within a host all had the right sign. Ten widths in GaN were within 11% on average, but their order was unreliable.", "cross_sections": "Missed badly. 30 of 44 got a value. The 16 that release under three times their relaxation energy were off by a median factor of 10, and by up to 10⁵. The other 14 were off by a median factor of about 6,000, and by up to 10¹⁰ or more, nearly all too low, as were all 7 at attractive centres.", "barriers": "Missed. The cross-sections' own had a value for only 11, which missed by 0.02 eV on average, or as much as their size. Of the 16 classical barriers on the curves, 8 were under 0.1 eV, and the rest were 0.12 to 2.3 eV. So a high barrier or a small cross-section here doesn't show that the real capture is slow."}, "known_error": "A random sample, of 69 levels of 25 defects, was repeated in HSE06 in a cell about twice as large, at one k-point. In gaps over 2 eV the levels moved by 0.3% of the gap on average, the relaxation energies by 1.5% of their mean and the barriers by 5% of theirs. In narrower gaps those were 1.3%, 7% and 27%, the last mostly in a few cases. Cross-sections typically moved under twofold, but at worst by over 10⁵ (in Ge). By the later, fuller set of those repeats, about one in nine distances between the minima, and one in seven Huang–Rhys factors, moved by 10% or more. Searching 26 crossings in all coordinates changed their barriers by about 20% of their mean, and lowered 5 by over 0.1 eV. In a small cell, VASP's HSE06 repeated 172 sums of the two relaxation energies to 0.3% of their mean in the wider gaps, and to 0.5% in the narrower. In one more it ended in another electronic state, and was 55% higher. A barrier that rests on an extended curve is rough. Searching 61 defects again, with three times the random moves, found a lower state at 7 of their 183 stable charges (4%).", "definitions": "Q is the mass-weighted distance along the straight line from the higher charge's minimum (x = 0) to the lower's (x = 1). A charge's relaxation energy is its energy at the other's structure above its own minimum. Its phonon energy is from the cell's curvature along Q about that minimum, and its Huang–Rhys factor counts the phonons in its relaxation. A barrier on the curves is the least classical energy at which the two states meet, with the carrier at its band's edge. Tunnelling or a crossing off the line can make a real activation energy far lower, and a repulsive centre's field adds to it. Marcus's is (released − λ)²/4λ, for the mean relaxation energy λ, where the two are within twofold. A capture is inverted if it releases more than the final charge's relaxation energy. Light's energies are vertical ones, between the level and that band's edge. They're given where they lie in the gap and both charges keep the carrier on the defect, and don't show that it glows. A width is at half height, for a Gaussian. It takes one vibration along the line for all those in the cell, and so is narrower than they would give wherever soft and stiff ones both take part. A cross-section is for direct capture by many phonons alone, into one final structure, and is the coefficient over √(3kT/m), with the density-of-states mass. It leaves out capture through excited or hydrogen-like states, other vibrations, Auger capture and light, so a real one can be far larger. The carrier is taken to be in its band, though many oxides trap holes by themselves. A host's atom between the sites, with an empty site beside it, has sometimes just swung aside by about 1 Å, with its bonds whole. A small v is a vacancy.", "notes_with_values_in_HSE06_unless_they_name_another_method": ["In this host HSE06 traps a hole with no defect, about 0.35 eV from its band's edge. So a defect binds one only by as much as its level is deeper than that.", "Some of these results are doubtful; see the notes after them."], "band_gap_eV": {"HSE06": 5.62, "DD-r²SCAN": 6.33, "HISS": 6.49, "r²SCAN": 4.47}, "level_above_valence_band_eV": {"HSE06": 4.4, "DD-r²SCAN": 4.76, "HISS": 5.07, "r²SCAN": 3.57}, "distance_between_the_minima_u½Å": {"HSE06": 4.39, "DD-r²SCAN": 4.31, "HISS": 4.2, "r²SCAN": 4.43}, "longest_move_of_an_atom_Å": {"HSE06": 0.3, "DD-r²SCAN": 0.29, "HISS": 0.29, "r²SCAN": 0.3}, "part_of_each_relaxation_energy_from_ions_beyond_the_cell_eV": 0.29, "states": [{"charge": 3, "net_spin_μB": 0, "structure_in_HSE06": "One O lies between the sites, with 1 C at 1.41 Å, 2 Hf at 2.15 to 2.34 Å and 3 O at 2.28 to 2.70 Å. One C lies between the sites, with 3 O at 1.41 to 1.44 Å, 1 Zr at 2.21 Å and 2 Hf at 2.62 to 2.79 Å. One La lies on a 7-fold site of Zr, with 7 O at 2.20 to 2.88 Å. A 4-fold site of O is empty, 1.41 Å from the O, 1.41 Å from the C and 2.24 Å from the La. A 4-fold site of O is empty, 1.23 Å from the O, 2.55 Å from the C and 4.08 Å from the La. The two empty sites are 2.53 Å apart. Of the host's other atoms, these have drawn together: Hf–O from 3.28 to 2.35 Å and Zr–O from 3.23 to 2.50 Å.", "relaxation_energy_eV": {"HSE06": 1.24, "DD-r²SCAN": 1.27, "HISS": 1.32, "r²SCAN": 1.15}, "phonon_energy_meV": {"HSE06": 22, "DD-r²SCAN": 23, "HISS": 24, "r²SCAN": 21}, "Huang_Rhys_factor": {"HSE06": 47.0, "DD-r²SCAN": 47.0, "HISS": 47.0, "r²SCAN": 45.0}}, {"charge": 2, "net_spin_μB": 1, "structure_in_HSE06": "One O lies between the sites, with 1 C at 1.39 Å, 2 Hf at 2.12 to 2.27 Å, 3 O at 2.25 to 2.75 Å and 1 La at 3.15 Å. One C lies between the sites, with 3 O at 1.39 to 1.43 Å, 1 Zr at 2.17 Å and 2 Hf at 2.65 to 2.77 Å. One La lies on a 7-fold site of Zr, with 8 O at 2.20 to 3.15 Å. A 4-fold site of O is empty, 1.15 Å from the O, 1.45 Å from the C and 2.23 Å from the La. A 4-fold site of O is empty, 1.47 Å from the O, 2.70 Å from the C and 4.08 Å from the La. The two empty sites are 2.53 Å apart. Of the host's other atoms, these have drawn together: Hf–O from 3.28 to 2.52 Å.", "relaxation_is_a_rough_one_from_an_extended_curve_in": "HSE06, DD-r²SCAN and r²SCAN", "relaxation_energy_eV": {"HSE06": 1.13, "DD-r²SCAN": 1.21, "HISS": 1.2, "r²SCAN": 1.08}, "phonon_energy_meV": {"HSE06": 22, "DD-r²SCAN": 23, "HISS": 24, "r²SCAN": 21}, "Huang_Rhys_factor": {"HSE06": 42.0, "DD-r²SCAN": 44.0, "HISS": 42.0, "r²SCAN": 42.0}}], "electron_capture": {"reaction": "C_O–La_Zr(+3) + e⁻ → C_O–La_Zr(+2)", "centre": "attractive", "energy_released_eV": {"HSE06": 1.22, "DD-r²SCAN": 1.57, "HISS": 1.43, "r²SCAN": 0.9}, "barrier_rests_on_an_extended_curve_in": "HSE06, DD-r²SCAN, HISS and r²SCAN", "barrier_on_the_curves_eV": {"HSE06": 0.0, "DD-r²SCAN": 0.03, "HISS": 0.01, "r²SCAN": 0.01}, "Marcus's_barrier_eV": {"HSE06": 0.0, "DD-r²SCAN": 0.02, "HISS": 0.01, "r²SCAN": 0.01}, "emitted_light_eV": {"HISS": 0.23}, "absorbed_light_that_frees_the_carrier_eV": {"HSE06": 2.45, "DD-r²SCAN": 2.84, "HISS": 2.75, "r²SCAN": 2.04}, "doubts_on_the_cross_section": "A value over 2.4e-14 cm² passes what s-wave scattering allows at 300 K, so it only shows that the capture is very fast.", "direct_multiphonon_cross_section_at_300_K_cm²": {"HSE06": 2e-12, "DD-r²SCAN": 7.6e-13, "HISS": 1.5e-12, "r²SCAN": 1.4e-12}, "its_range_among_the_hybrids_in_decades": 0.4, "in_HSE06": {"coupling_eV_per_u½Å": 0.036, "coupling_taken_at": "C_O–La_Zr(+2)", "Sommerfeld_factor_at_300_K": 28.0, "coefficient_at_300_K_cm³_per_s": 1.7e-05, "cross_section_cm²": {"150 K": 4.3e-12, "450 K": 1.2e-12}, "its_activation_energy_near_300_K_eV": -0.03}}, "hole_capture": {"reaction": "C_O–La_Zr(+2) + h⁺ → C_O–La_Zr(+3)", "centre": "repulsive", "energy_released_eV": {"HSE06": 4.4, "DD-r²SCAN": 4.76, "HISS": 5.07, "r²SCAN": 3.57}, "barrier_on_the_curves_eV": {"HSE06": "over 2.5", "DD-r²SCAN": "over 2.5", "HISS": "over 2.5"}, "Marcus's_barrier_eV": {"HSE06": 2.2, "DD-r²SCAN": 2.5, "HISS": "over 2.5", "r²SCAN": 1.35}, "emitted_light_eV": {"HSE06": 3.17, "DD-r²SCAN": 3.49, "HISS": 3.75, "r²SCAN": 2.43}, "its_width_at_0_K_eV": {"HSE06": 0.48, "DD-r²SCAN": 0.48, "HISS": 0.5, "r²SCAN": 0.46}, "absorbed_light_that_frees_the_carrier_eV": {"HISS": 6.27}, "doubts_on_the_cross_section": "In HSE06 the capture releases over three times its relaxation energy, where one vibration gives far too little, and other routes usually take over.", "direct_multiphonon_cross_section_at_300_K_cm²": {"HSE06": "under 1e-24", "DD-r²SCAN": "under 1e-24", "HISS": "under 1e-24", "r²SCAN": "under 1e-24"}, "in_HSE06": {"coupling_eV_per_u½Å": 0.013, "coupling_taken_at": "C_O–La_Zr(+2)", "Sommerfeld_factor_at_300_K": 0.00048}}, "agreement_between_methods": {"the_level_lies": {"in the gap's upper half": "HSE06, DD-r²SCAN, HISS and r²SCAN"}, "the_lower_barrier_on_the_curves_is": {"the electron's": "HSE06, DD-r²SCAN, HISS and r²SCAN"}, "the_electron's_capture_is": {"inverted": "HSE06, DD-r²SCAN and HISS", "not inverted": "r²SCAN"}, "the_hole's_capture_is": {"inverted": "HSE06, DD-r²SCAN, HISS and r²SCAN"}, "range_of_λ_among_the_hybrids_as_percent_of_its_mean": 6}, "atoms_in_HSE06": {"orbital_that_takes_the_carrier": "By Löwdin's projections at x = 0.5 and one k-point, which can make like atoms differ, it has 52% on Zr3 (mostly d), 10% on Hf1 (mostly d) and 6% on Zr2 (mostly d), and 5% on the half of the atoms that is furthest from the defect.", "bonds_and_near_distances_that_change_most_Å_from_+3_to_+2": ["Zr3–O13 2.499 → 3.048", "Zr2–O1 2.985 → 3.199", "O1–La1 3.357 → 3.152", "Hf2–O12 2.349 → 2.519", "Zr3–O11 2.016 → 2.149", "Zr3–O10 2.349 → 2.267"], "columns": "atom | place at x = 0, in Å from the defect's middle | move to x = 1, in Å | moments at x = 0 and 1, in μB | Bader charges likewise", "nearest_atoms": ["O1 | -0.28 -0.28 0.74 | -0.01 0.03 -0.26 | 0.00 0.04 | -1.31 -1.35", "C1 | -0.65 -1.24 -0.22 | -0.01 -0.06 -0.13 | 0.00 0.01 | 1.07 1.11", "La1 | 1.10 1.47 -1.78 | -0.01 -0.01 0.00 | 0.00 0.00 | 2.20 2.20", "O2 | -1.90 -1.88 0.05 | -0.01 -0.03 -0.04 | 0.00 0.00 | -1.28 -1.28", "O3 | 0.31 -2.31 -0.12 | 0.01 -0.02 -0.04 | 0.00 0.00 | -1.29 -1.30", "Hf1 | 1.74 -1.03 0.82 | -0.06 0.06 0.04 | 0.00 0.13 | 2.71 2.66", "O4 | 2.00 3.20 -2.77 | 0.00 0.01 0.02 | 0.00 0.00 | -1.34 -1.35", "Zr1 | -1.67 -0.98 -2.17 | -0.02 -0.02 -0.07 | 0.00 0.01 | 2.59 2.57", "O5 | 2.61 0.26 -0.50 | -0.01 0.02 0.02 | 0.00 0.00 | -1.38 -1.38", "O6 | -0.12 0.07 4.21 | -0.06 -0.04 0.14 | 0.00 0.03 | -1.41 -1.43", "O7 | 0.29 2.42 0.20 | 0.05 -0.01 0.04 | 0.00 0.01 | -1.37 -1.38", "Hf2 | -1.50 1.70 0.92 | 0.05 -0.04 -0.03 | 0.00 0.05 | 2.76 2.74", "O8 | -0.81 2.50 -2.76 | -0.01 0.00 0.02 | 0.00 0.00 | -1.35 -1.35", "O9 | -0.11 -0.05 -3.21 | 0.00 0.01 -0.01 | 0.00 0.00 | -1.39 -1.40", "Zr2 | -1.64 -1.09 3.27 | 0.01 0.02 0.00 | 0.00 0.07 | 2.74 2.71", "Zr3 | 1.30 1.67 3.50 | -0.11 -0.18 -0.21 | 0.00 0.45 | 2.73 2.35", "O10 | 2.62 0.41 2.02 | 0.10 0.00 0.00 | 0.00 0.03 | -1.39 -1.41", "O11 | 0.49 2.44 5.18 | 0.03 -0.04 -0.06 | 0.00 0.01 | -1.35 -1.37", "Zr4 | 3.78 -1.01 3.27 | 0.01 0.01 0.01 | 0.00 0.01 | 2.75 2.74", "O12 | -3.09 2.88 2.18 | -0.08 0.04 0.05 | 0.00 0.00 | -1.40 -1.39", "Zr5 | -1.56 4.11 3.23 | -0.02 0.01 0.00 | 0.00 0.01 | 2.75 2.74", "O13 | 3.00 2.95 4.82 | 0.16 0.14 0.17 | 0.00 0.00 | -1.40 -1.38"]}, "curves_in_HSE06": {"columns": "x | Q in u½Å | the cell's energy in eV above its own minimum, of C_O–La_Zr(+3) | of C_O–La_Zr(+2). Brackets mark a point that the curve leaves out, as one charge's electrons are changing their state there or before it, and a dash one that wasn't obtained.", "points": ["-1.19 | -5.24 | 2.676 | –", "-0.95 | -4.17 | 1.462 | –", "-0.68 | -2.97 | 0.650 | –", "-0.37 | -1.63 | 0.172 | (0.992)", "0.00 | 0.00 | 0.000 | (0.747)", "0.25 | 1.10 | 0.065 | 0.505", "0.50 | 2.19 | 0.248 | 0.248", "0.75 | 3.29 | 0.542 | 0.066", "1.00 | 4.39 | 0.950 | 0.000", "1.37 | 6.01 | 1.778 | 0.164", "1.70 | 7.45 | 2.767 | 0.619", "2.03 | 8.90 | 4.032 | 1.416", "2.37 | 10.39 | 5.630 | 2.613"]}, "host_crystal": {"primitive_cell_Å": ["0.0000 5.0511 0.0000", "-0.0077 0.0000 5.0781", "5.2654 0.0000 -0.0080"], "supercell_matrix": [[-2, 1, -1], [1, -2, -1], [-1, -2, 1]], "nearest_image_Å": 12.5, "means_over_directions_in_r²SCAN": {"optical_permittivity": 4.88, "static_permittivity": 23.6, "mean_longitudinal_optical_phonon_meV": 83}, "masses_of_one_band_and_valley_in_HSE06": {"electron": {"density_of_states": 1.8, "harmonic_mean": 1.8}, "hole": {"density_of_states": 2.5, "harmonic_mean": 1.7}}}, "notes_on_the_results": {"notes_with_values_in_HSE06_unless_they_name_another_method": ["In C_O–La_Zr(+3), C has left its site.", "This C_O–La_Zr(+2) lies 1.38 eV above the lowest that was found at that charge, and so is metastable. The level between the two charges' lowest states is at 3.03 eV from the valence band's edge.", "In C_O–La_Zr(+2), C has left its site.", "C_O–La_Zr(+2) is never the lowest charge (a negative U), by at least 0.10 eV: +3 and +1 are equal at 2.93 eV from the valence band's edge.", "In HISS and r²SCAN the carrier changes its orbital on the defect between the minima. The curves keep to one orbital, so barriers beyond that change are less sure."]}, "run_times": ["HSE06 relaxation and search for lower electronic states in our DFT code, 4 runs (144 atoms): 30 to 50 s each on one H100.", "HSE06 in our DFT code: both charges' relaxations, the points of both curves, and the searches for lower electronic states (144 atoms): 255 s on one H100.", "HSE06 relaxation of the perfect supercell, and band edges in the primitive cell, in our DFT code (144 atoms): 24 s on one H200.", "HSE06 electron–phonon couplings with the band edges in our DFT code (144 atoms): 159 s on one H100.", "DD-r²SCAN in our DFT code: both charges' relaxations, the points of both curves, and the searches for lower electronic states (144 atoms): 265 s on one H100.", "DD-r²SCAN relaxation of the perfect supercell, and band edges in the primitive cell, in our DFT code (144 atoms): 24 s on one H200.", "HISS in our DFT code: both charges' relaxations, the points of both curves, and the searches for lower electronic states (144 atoms): 382 s on one H100.", "HISS relaxation of the perfect supercell, and band edges in the primitive cell, in our DFT code (144 atoms): 34 s on one H200.", "r²SCAN in our DFT code: both charges' relaxations, the points of both curves, and the searches for lower electronic states (144 atoms): 1,220 s on 32 vCPUs (AMD EPYC 9755).", "r²SCAN relaxation of the perfect supercell, and band edges in the primitive cell, in our DFT code (144 atoms): 17 s on 32 vCPUs (AMD EPYC)."]}